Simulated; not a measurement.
{"formula": "Nb8Co2RhSb4", "space_group": "I-42m", "property": "electric field gradients and quadrupole couplings", "method": {"name": "r²SCAN", "program": "dft", "known_error": "In our tests on 74 crystals, none a known magnet or with a U, 83 quadrupole couplings lay typically 10% from the measured ones, but small ones can be far off, and in four salts with nearly degenerate d orbitals Fe's Mössbauer splittings were mostly 1.6 to 3 times too large."}, "notes": ["The gradients are for atoms at rest. Vzz is the tensor's principal value of largest size. A coupling is the size of eQVzz/h, for the isotope's tabulated quadrupole moment Q (Stone, IAEA, INDC(NDS)-0833, 2021).", "Spin–orbit coupling is left out, which can move the gradients at and beside Sb. In our tests it moved some heavy elements' by next to nothing, and Bi's in Bi₂Se₃ by over half.", "The gradients are those of the magnetic state, whose order, uneven filling of the orbitals or slight distortion can give a site a gradient or an asymmetry that the structure's symmetry forbids. Where it makes a site's atoms differ, the largest is given. An NQR line leaves out the hyperfine field of that order, which would split it.", "The remaining notes are on the crystal's structure and ground state.", "r²SCAN puts the magnetic metals Cr, Fe and Co too low in energy beside many of their compounds, so one that has been made can seem unstable, most of all where that element is among its competing phases.", "r²SCAN can give a metal moments that are too large, or that the real one lacks, and can choose the wrong order."], "caution": "Some of these results are doubtful; see the notes after them.", "values": {"sites": {"Nb": {"Vzz_1e21_V_per_m2": 5.95, "asymmetry": 0.73, "isotope": "93Nb", "quadrupole_coupling_size_MHz": 46.0, "highest_NQR_line_MHz": 7.33}, "Co": {"Vzz_1e21_V_per_m2": 0.76, "asymmetry": 0.47, "isotope": "59Co", "quadrupole_coupling_size_MHz": 7.71, "highest_NQR_line_MHz": 1.61}, "Rh": {"Vzz_1e21_V_per_m2": -4.61, "asymmetry": 0.0}, "Sb": {"Vzz_1e21_V_per_m2": 6.33, "asymmetry": 0.02, "Vzz_axis": "at 83° to its shortest bond (to Rh)", "isotope": "121Sb", "quadrupole_coupling_size_MHz": 83.2, "highest_NQR_line_MHz": 24.9}}}, "structure": {"cell": {"a": 10.447, "c": 4.949}, "sites": [["Nb", "16j", 0.0815, 0.2957, 0.2411], ["Co", "4c", 0, 0.5, 0], ["Rh", "2a", 0, 0, 0], ["Sb", "8i", 0.1477, 0.1477, 0.722]], "relaxed_in": "r²SCAN", "starting_structure": "a calculated one, made by putting other elements into a structure from the Materials Project or the Crystallography Open Database and relaxing it with the learned potential PET-OMat"}, "ground_state": {"method": "r²SCAN", "program": "dft", "energy_above_hull_meV_per_atom": 76, "magnetic_order": "antiferromagnetic"}, "notes_on_the_results": {"notes": ["Among the atoms of Sb, Vzz lies along 4 different directions.", "By Löwdin's projections, Sb's p orbital along the axis of Vzz holds 1.17 electrons, and the two across it 1.18 each on average. These counts move charge from anions to cations, so they compare only between sites with like neighbours, and to about 0.03 electron. In our tests an imbalance of under 0.2 electron followed the gradient poorly.", "At Nb, Co and Rh, a coarser mesh of k-points may change the gradient by up to a quarter, or by 0.04 × 10²¹ V/m² where it is small."]}, "run_times": {"this_property": ["r²SCAN single point with electric field gradients, 2 runs (15 atoms, spin-polarised): 2.7 min (320 k-points) and 3.4 min (648 k-points) on 16 vCPUs (AMD EPYC).", "r²SCAN single point (15 atoms, 320 k-points, spin-polarised): 2.6 min on 16 vCPUs (AMD EPYC).", "Together these used 2.3 vCPU-hours."]}}